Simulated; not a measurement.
{"formula": "CaNiGe2", "space_group": "Immm", "property": "electric field gradients and quadrupole couplings", "method": {"name": "r²SCAN", "program": "our DFT code", "known_error": "In our tests on 74 crystals, 83 quadrupole couplings of various elements lay typically 10% from the measured ones, and within 25% four times in five, though small ones can be far off."}, "notes": ["The gradients are for atoms at rest. Vzz is the tensor's principal value of largest size. A coupling is the size of eQVzz/h, for the isotope's tabulated quadrupole moment Q (Stone, IAEA, INDC(NDS)-0833, 2021). A site's number counts its element's sites in the structure's order.", "The gradient at Ni is less sure than the known error says. In our repeats of gradients over 0.3 × 10²¹ V/m² that passed our other checks, our DFT code's and VASP's sizes differed by over a quarter at 17 of 48 sites of Ni and 12 of 44 of Ir, against 4% of all others."], "caution": "Some of these results are doubtful; see the notes after them.", "structure": {"cell": {"a": 4.265, "b": 8.58, "c": 15.66}, "sites": [["Ca", "4g", 0, 0.2411, 0], ["Ca", "4i", 0, 0, 0.2048], ["Ni", "8l", 0, 0.2507, 0.3499], ["Ge", "4i", 0, 0, 0.4146], ["Ge", "4j", 0.5, 0, 0.0776], ["Ge", "8l", 0, 0.3445, 0.1937]], "relaxed_in": "r²SCAN", "starting_structure": "a guess, made by putting other elements into another crystal's structure, and relaxing or resizing it with learned potentials"}, "values": {"sites": {"Ca1": {"Vzz_1e21_V_per_m2": -1.35, "asymmetry": 0.99, "isotope": "43Ca", "quadrupole_coupling_size_MHz": 1.33, "highest_NQR_line_MHz": 0.254}, "Ca2": {"Vzz_1e21_V_per_m2": 0.76, "asymmetry": 0.79, "Vzz_axis": "along c", "isotope": "43Ca", "quadrupole_coupling_size_MHz": 0.754, "highest_NQR_line_MHz": 0.151}, "Ni": {"Vzz_1e21_V_per_m2": -4.34, "asymmetry": 0.07, "isotope": "61Ni", "quadrupole_coupling_size_MHz": 17.0, "highest_NQR_line_MHz": 8.51}, "Ge1": {"Vzz_1e21_V_per_m2": -13.7, "asymmetry": 0.23, "isotope": "73Ge", "quadrupole_coupling_size_MHz": 65.0, "highest_NQR_line_MHz": 10.8}, "Ge2": {"Vzz_1e21_V_per_m2": -7.21, "asymmetry": 0.38, "isotope": "73Ge", "quadrupole_coupling_size_MHz": 34.2, "highest_NQR_line_MHz": 5.63}, "Ge3": {"Vzz_1e21_V_per_m2": 10.3, "asymmetry": 0.03, "isotope": "73Ge", "quadrupole_coupling_size_MHz": 48.7, "highest_NQR_line_MHz": 8.12}}}, "ground_state": {"method": "r²SCAN", "program": "our DFT code", "energy_above_hull_meV_per_atom": 41, "magnetic_order": "none"}, "notes_on_the_results": {"notes": ["At Ni, Ge1, Ge2 and Ge3, a coarser mesh of k-points may change the gradient by up to a quarter, or by 0.04 × 10²¹ V/m² where it is small.", "Where the asymmetry is near 1, Vzz's sign and axis say little.", "The remaining notes are on the crystal's structure and ground state.", "The crystal lies 41 meV per atom above another structure of this formula, one from the Materials Project in space group Cmcm."]}, "run_times": {"this_property": ["Our DFT code, r²SCAN single point with electric field gradients, 2 runs (16 atoms): 27 s (384 k-points) and 39 s (640 k-points) on 16 vCPUs (Intel Xeon)."]}}